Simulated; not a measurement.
{"formula": "RbBSe3", "space_group": "P2_1/c", "property": "point defect", "of": {"defect": "F on Se's site", "site": ["Se", "4e", 0.0353, 0.6921, 0.8633]}, "method": {"name": "HSE06 supercell at one k-point, with the atoms held where r²SCAN+rVV10 left them after a search in PBEsol, and corrected for its size", "program": "VASP 6.6.1, with our DFT code for the band gap and the permittivities, and pydefect 0.10.1 for the correction"}, "notes": ["Charges from +1 to −1 were calculated, in a supercell of 60 atoms whose images lie 10.6 Å apart. There, at one mean-value k-point, away from Γ, VASP relaxed 14 defect structures with PBEsol, and then, with r²SCAN+rVV10, the best at each charge that the defect held. A relaxation stops, often at its first step in the second functional, once it is predicted to gain under 4 meV more in the first or 8 meV in the second, and that gain is counted. One that runs out of steps may have up to 50 meV left. The size correction (after Kumagai and Oba) uses a static permittivity of 6.1 to 9.7 by axis. Of three sites it is on the one that is lowest at a charge of +1, by 0.37 and 0.40 eV in PBEsol. Its other charges were started only there, and on another site its levels may differ.", "Only the nearest neighbours are listed, so longer bonds may be left out.", "The remaining notes are on the crystal's structure and ground state.", "The gap in r²SCAN+rVV10 is typically 20 to 30% too narrow, by our tests."], "caution": "Some of these results are doubtful; see the notes after them.", "values": {"host_band_gap_eV": 2.5, "stable_charges": [1, -1], "further_charges_may_be_stable": true, "transition_levels": [{"charges": "+1/-1", "above_valence_band_eV": 0.99, "below_conduction_band_eV": 1.51}]}, "structure": {"cell": {"a": 7.211, "b": 12.312, "c": 6.169, "beta": 105.11}, "sites": [["Rb", "4e", 0.2437, 0.0764, 0.2948], ["B", "4e", 0.1982, 0.7294, 0.1789], ["Se", "4e", 0.0353, 0.6921, 0.8633], ["Se", "4e", 0.2969, 0.5872, 0.3384], ["Se", "4e", 0.4427, 0.6805, 0.6767]], "relaxed_in": "r²SCAN+rVV10", "starting_structure": "a measured one from the Crystallography Open Database"}, "ground_state": {"method": "r²SCAN+rVV10", "program": "our DFT code", "energy_above_hull_meV_per_atom": 0, "magnetic_order": "none"}, "notes_on_the_results": {"notes": ["VASP then ran HSE06 on three of the defect's structures and on the perfect cell, with the atoms held. Those are the states that were stable in r²SCAN or might become so, and the hybrid hasn't tested any other charge. The valence-band top is the perfect cell's highest level, moved by r²SCAN's step from its k-point to the true top, and the gap of 2.5 eV is HSE06's by our DFT code.", "As the Fermi level rises through the gap, the defect's charge goes from +1 to −1. (+1/−1) lies 0.99 eV above the valence-band top and 1.51 eV below the conduction-band bottom. It takes more than one electron at once, but there the charge 0 lies 0.00 eV higher, so near that a negative U isn't shown.", "Counting from the valence-band top, the study from r²SCAN+rVV10's energies, in the same gap, has (+1/0) at 0.91 eV; (0/−1) at 0.92 eV.", "At a charge of +1, it has 1 B at 1.39 Å, where Se had 2 B at 2.05 to 2.07 Å (of which 1 B is now 3.03 Å away), and lies 0.6 Å off the site. At a charge of −1, it has 1 B at 1.41 Å, where Se had 2 B at 2.05 to 2.07 Å (of which 1 B is now 3.54 Å away), and lies 0.8 Å off the site, and one Se atom has moved 1.0 Å towards the defect's site.", "HSE06 often makes so wide a gap too narrow, by a few tenths of an eV or, in the widest, by over 2 eV, so levels may lie further from one edge or both than is given, and one just inside the true gap may be missed."], "on_the_method": {"known_error": "Twenty donors' levels were 0.13 eV from measured ones on average, but the eight deeper than 0.1 eV were 0.3 off and the worst 1.2."}}, "run_times": {"this_property": ["Our DFT code, r²SCAN single point (20 atoms, 18 k-points): 28 s on 4 vCPUs (AMD EPYC).", "Our DFT code, r²SCAN single point (20 atoms, 90 k-points): 13 s on 16 vCPUs (AMD EPYC).", "Our DFT code, r²SCAN single point with band energies, 3 runs (20 atoms, 18 k-points): from 12 s (bands at 24 k-points) to 17 s (bands at 60 k-points) on 16 vCPUs (AMD EPYC), summing to 42 s.", "Our DFT code, r²SCAN single point with band energies (20 atoms, 18 k-points, bands at 12 k-points): 42 s on 4 vCPUs (AMD EPYC).", "Our DFT code, HSE06 single point with band energies (20 atoms, 18 k-points, bands at 4 k-points): 1.8 min on 32 vCPUs (AMD EPYC).", "Our DFT code, r²SCAN single point with band energies (20 atoms, 40 k-points, bands at 4 k-points): 18 s on 4 vCPUs (AMD EPYC).", "Our DFT code, r²SCAN DFPT Γ-point phonons, permittivity and Born charges with their ground state (20 atoms, 40 k-points, further k-points of its own for the field's response): 3.2 min on 16 vCPUs (Intel Xeon).", "pydefect, finite-size charge corrections, 14 runs: 2 to 3 s each on 4 vCPUs (AMD EPYC), summing to 29 s.", "Its runs, timed or not, include those on the perfect crystal, and the semilocal search for the defect's structures."]}}